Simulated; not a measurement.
{"series": "Hf0.5Zr0.5O2 with 2n Al on cation sites and n anion vacancies, in a cell of 32 formula units, as a (111) film at 0% strain", "what_changes": "the number n", "about": "These values are gathered from the members' own records, and the series may have further members that aren't given here. A pair of members is compared in the methods that have both. The methods disagree on it if two put it in opposite orders, each by more than any stated margin, and it's otherwise too close to tell if one is within that margin. Signs are counted likewise. A percentage is null where the mean size is within the margin. Agreement between methods doesn't show that they're right.", "quantities": [{"quantity": "the monoclinic (P2₁/c) phase's energy over that of the polar phase in the film's named orientation, in meV per formula unit"}, {"quantity": "the tetragonal (P4₂/nmc) phase's energy over that of the polar phase in the film's named orientation, in meV per formula unit"}, {"quantity": "the best-oriented polar phase's energy over that of the polar phase in the film's named orientation, in meV per formula unit"}, {"quantity": "the polar phase's gap, in eV", "methods_and_checks": ["DFT, from structures that the learned potential PET-MAD proposed. Each semilocal functional has its own relaxations, and any other method is a single point on those of r²SCAN+rVV10. A film is a bulk cell, strained from its own composition's stress-free polar phase. The gap counts a defect's level. The nearest checks against measurements follow. The HSE06 gap, against a film of Hf0.5Zr0.5O2: 6% too high on 1 value (mark 10%). This met our marks."], "agreement": {"margin": 0.03, "all methods": {"on_each_pair's_order": {"agree": 3, "disagree": 0}}, "PBEsol against r²SCAN+rVV10": {"on_each_pair's_order": {"agree": 3, "disagree": 0}, "mean_difference": -0.48, "mean_absolute_difference_as_percent_of_the_mean_size": 11.6}, "HSE06 against r²SCAN+rVV10": {"on_each_pair's_order": {"agree": 3, "disagree": 0}, "mean_difference": 1.13, "mean_absolute_difference_as_percent_of_the_mean_size": 27.1}, "r²SCAN against r²SCAN+rVV10": {"on_each_pair's_order": {"agree": 1, "disagree": 0}, "mean_difference": 0.01, "mean_absolute_difference_as_percent_of_the_mean_size": 0.2}, "LDA against r²SCAN+rVV10": {"on_each_pair's_order": {"agree": 1, "disagree": 0}, "mean_difference": -0.475, "mean_absolute_difference_as_percent_of_the_mean_size": 11.0}}}, {"quantity": "the barrier to uniform reversal by the tetragonal structure, in meV per formula unit"}, {"quantity": "the barrier to uniform reversal across the cation planes, in meV per formula unit"}, {"quantity": "the barrier on the lowest free path found, in meV per formula unit"}, {"quantity": "the polarisation that reverses by the tetragonal structure, in μC/cm²", "methods_and_checks": ["DFT, from structures that the learned potential PET-MAD proposed. Each semilocal functional has its own relaxations, and any other method is a single point on those of r²SCAN+rVV10. A film is a bulk cell, strained from its own composition's stress-free polar phase. The nearest checks against measurements follow, for r²SCAN+rVV10. The polarisation by the tetragonal route, against spontaneous ones inferred from Y-doped HfO2 films: 12% off on 3 values (mark 20%). This met our marks. That polarisation, against √3 times the remanent one of (111) HfO2 films with Ce, Y or Zr: 2.1 times as large on 5 values (mark 20%); the changes are 46% off; 2 of 2 go the right way. This missed our marks. A remanent value counts only the part of a film that is polar and switches."], "agreement": {"margin": 0.3, "all methods": {"on_each_pair's_order": {"agree": 1, "disagree": 0}}, "r²SCAN against r²SCAN+rVV10": {"on_each_pair's_order": {"agree": 1, "disagree": 0}, "mean_difference": -2.15, "mean_absolute_difference_as_percent_of_the_mean_size": 4.5}, "PBEsol against r²SCAN+rVV10": {"on_each_pair's_order": {"agree": 1, "disagree": 0}, "mean_difference": 1.1, "mean_absolute_difference_as_percent_of_the_mean_size": 2.3}, "LDA against r²SCAN+rVV10": {"on_each_pair's_order": {"agree": 1, "disagree": 0}, "mean_difference": 3.5, "mean_absolute_difference_as_percent_of_the_mean_size": 7.2}}}, {"quantity": "the polarisation that reverses across the cation planes, in μC/cm²", "methods_and_checks": ["DFT, from structures that the learned potential PET-MAD proposed. Each semilocal functional has its own relaxations, and any other method is a single point on those of r²SCAN+rVV10. A film is a bulk cell, strained from its own composition's stress-free polar phase. The nearest checks against measurements follow, for r²SCAN+rVV10. The polarisation by the tetragonal route, against spontaneous ones inferred from Y-doped HfO2 films: 12% off on 3 values (mark 20%). This met our marks. That polarisation, against √3 times the remanent one of (111) HfO2 films with Ce, Y or Zr: 2.1 times as large on 5 values (mark 20%); the changes are 46% off; 2 of 2 go the right way. This missed our marks. A remanent value counts only the part of a film that is polar and switches."], "agreement": {"margin": 0.3, "all methods": {"on_each_pair's_order": {"agree": 1, "disagree": 0}}, "r²SCAN against r²SCAN+rVV10": {"on_each_pair's_order": {"agree": 1, "disagree": 0}, "mean_difference": 1.35, "mean_absolute_difference_as_percent_of_the_mean_size": 1.9}, "PBEsol against r²SCAN+rVV10": {"on_each_pair's_order": {"agree": 1, "disagree": 0}, "mean_difference": -0.85, "mean_absolute_difference_as_percent_of_the_mean_size": 1.2}, "LDA against r²SCAN+rVV10": {"on_each_pair's_order": {"agree": 1, "disagree": 0}, "mean_difference": -1.1, "mean_absolute_difference_as_percent_of_the_mean_size": 1.6}}}]}